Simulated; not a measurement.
{"formula": "Cu5Ge2", "space_group": "R-3m", "property": "electric field gradients and quadrupole couplings", "method": {"name": "r²SCAN", "program": "dft", "known_error": "In our tests on 74 crystals, 83 quadrupole couplings of various elements lay typically 10% from the measured ones, and within 25% four times in five, though small ones can be far off."}, "notes": ["The gradients are for atoms at rest. Vzz is the tensor's principal value of largest size. A coupling is the size of eQVzz/h, for the isotope's tabulated quadrupole moment Q (Stone, IAEA, INDC(NDS)-0833, 2021). A site's number counts its element's sites in the structure's order."], "caution": "Some of these results are doubtful; see the notes after them.", "values": {"sites": {"Cu1": {"Vzz_1e21_V_per_m2": 0.24, "asymmetry": 0.0, "Vzz_axis": "along c (towards a neighbouring Cu)", "isotope": "63Cu", "quadrupole_coupling_size_MHz": 1.3, "highest_NQR_line_MHz": 0.65}, "Cu2": {"Vzz_1e21_V_per_m2": -1.07, "asymmetry": 0.0, "Vzz_axis": "along c (along its bonds to Cu and Ge)", "isotope": "63Cu", "quadrupole_coupling_size_MHz": 5.69, "highest_NQR_line_MHz": 2.85}, "Cu3": {"Vzz_1e21_V_per_m2": 1.11, "asymmetry": 0.0, "Vzz_axis": "along c (towards a neighbouring Ge)", "isotope": "63Cu", "quadrupole_coupling_size_MHz": 5.91, "highest_NQR_line_MHz": 2.96}, "Ge": {"Vzz_1e21_V_per_m2": null}}}, "structure": {"cell": {"a": 4.067, "c": 19.77}, "sites": [["Cu", "3a", 0, 0, 0], ["Cu", "6c", 0, 0, 0.1268], ["Cu", "6c", 0, 0, 0.3788], ["Ge", "6c", 0, 0, 0.2491]], "relaxed_in": "r²SCAN", "starting_structure": "a calculated one from the Alexandria database"}, "ground_state": {"method": "r²SCAN", "program": "dft", "energy_above_hull_meV_per_atom": 82, "magnetic_order": "none"}, "notes_on_the_results": {"notes": ["In 10²¹ V/m², Vzz comes out as +0.02 (asymmetry 0.00) at Ge. That isn't given as a value, since it changes much with the k-points.", "At Cu1, a coarser mesh of k-points changes the gradient by 9%.", "By Löwdin's projections, Cu1's d orbitals hold 9.77 electrons, and dxy + dx²−y² − (dxz + dyz)/2 − dz² is +0.01, with z along the axis of Vzz; Cu2's d orbitals hold 9.74 electrons, and dxy + dx²−y² − (dxz + dyz)/2 − dz² is +0.02, with z along the axis of Vzz; Cu3's d orbitals hold 9.74 electrons, and dxy + dx²−y² − (dxz + dyz)/2 − dz² is −0.03, with z along the axis of Vzz. These counts move charge from anions to cations, so they compare only between sites with like neighbours, and to about 0.03 electron. A positive imbalance makes Vzz more positive, but uneven p orbitals, which aren't counted, often outweigh it.", "The remaining notes are on the crystal's structure and ground state.", "Another structure of this formula, one from Alexandria in space group Cmcm, lies 8 meV per atom below the crystal."]}, "run_times": {"this_property": ["r²SCAN single point with electric field gradients (7 atoms, 4,000 k-points): 14 s on 16 vCPUs (AMD EPYC).", "r²SCAN single point with electric field gradients (7 atoms, 2,048 k-points): 27 s on 4 vCPUs (AMD EPYC).", "r²SCAN single point (7 atoms, 864 k-points): 22 s on 4 vCPUs (AMD EPYC).", "Together these used 7.0 vCPU-minutes."]}}